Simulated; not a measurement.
{"formula": "LaYV2O8", "space_group": "I-4m2", "property": "piezoelectric response", "method": {"name": "r²SCAN, from the Berry phases and stresses of strained cells, the Born charges and the vibrations at Γ, at 0 K", "program": "dft", "known_error": "In our tests of r²SCAN on three crystals like wurtzite, d₃₃ was 2 to 20% from the measured one, and a soft crystal's coefficients, or those whose electrons' and atoms' parts largely cancel, can be much further off."}, "notes": ["The coefficients are the independent ones of one domain, in Voigt's notation, with x along a and y in the plane of a and b. e is for a held strain, and d for a free crystal. Both change sign in the inverted crystal.", "The remaining notes are on the crystal's structure and ground state.", "In our tests on thirteen oxides of pentavalent V, the gap in r²SCAN was from 13% narrower than the measured one to 30% wider, and more often wider."], "caution": "Some of these results are doubtful; see the notes after them.", "values": {"largest_longitudinal_e_C_per_m2": 0.02, "largest_longitudinal_d_pC_per_N": 0.5, "largest_shear_d_pC_per_N": 1.7, "size_of_hydrostatic_d_pC_per_N": 0.0, "largest_longitudinal_g_mV_m_per_N": 4.4, "largest_thickness_coupling_k2_percent": 0.0, "largest_shear_thickness_coupling_k2_percent": 0.1, "largest_clamped_film_e31f_C_per_m2": 0.1, "largest_harvesting_figure_GPa": 0.1, "e_C_per_m2": {"e15": 0.07, "e31": -0.08}, "d_pC_per_N": {"d15": 1.7, "d31": -0.5}, "elastic_constants_GPa": {"C11": 221, "C12": 42.5, "C13": 82.0, "C33": 304, "C44": 41.7, "C66": 10.6}}, "structure": {"cell": {"a": 7.304, "c": 6.412}, "sites": [["La", "2a", 0, 0, 0], ["Y", "2c", 0, 0.5, 0.25], ["V", "2b", 0, 0, 0.5], ["V", "2d", 0, 0.5, 0.75], ["O", "8i", 0.1848, 0, 0.6645], ["O", "8i", 0.3242, 0, 0.0747]], "relaxed_in": "r²SCAN", "starting_structure": "a guess, made by putting other elements into another crystal's structure, and relaxing or resizing it with learned potentials"}, "ground_state": {"method": "r²SCAN", "program": "dft", "energy_above_hull_meV_per_atom": 18, "magnetic_order": "none"}, "notes_on_the_results": {"notes": ["The longitudinal e is largest in size along (x, y, z) = (0.82, 0.00, 0.58), at +0.02 C/m². Of that, 0.00 comes from the electrons with the atoms held, and +0.02 from the atoms' shifts.", "A plate's most nearly longitudinal thickness vibration has a coupling k² of under 0.1%, however the plate is cut. A shear thickness vibration's k² is up to 0.1%, with the normal along a. Its motion is along (x, y, z) = (0.00, 0.00, 1.00), with an e of 0.07 C/m² in size and a stiffness at zero field of 41.7 GPa. The static permittivity along that normal is 10.2.", "In a film that its substrate holds in the plane, the transverse coefficient e₃₁,f, which is the charge on its faces for a stretch in the plane, is up to 0.10 C/m² in size, with the film's normal along (x, y, z) = (0.88, 0.00, 0.47). With that normal, e₃₁,f is −0.10 C/m² for a stretch along (x, y, z) = (−0.47, 0.00, 0.88), against +0.02 for one across that. Of the −0.10, −0.03 comes from the electrons with the atoms held, and −0.07 from the atoms' shifts, to which the vibration at 237 cm⁻¹ (58% O, 25% V and 15% La, by kinetic energy) gives −0.14. The harvesting figure e₃₁,f²/ε is up to 0.10 GPa, with the normal along (x, y, z) = (0.90, 0.00, 0.43), where the film's relative permittivity is 11.2.", "In size, the largest longitudinal d is 0.5 pC/N, along (x, y, z) = (0.82, 0.00, 0.58). The largest voltage coefficient g of a plate with electrodes on its faces, which is d over the free crystal's permittivity, both along its normal, is 4.4 mV m/N, along (x, y, z) = (0.85, 0.00, 0.52). The largest shear coefficient of any cut is 1.7 pC/N in size, with the field along a, and the shear in a plane that contains the field. The crystal isn't polar, so an equal pressure on all sides gives no polarisation.", "No total e here reaches 0.1 C/m², and two programs' values can differ by 0.02 C/m², so e and the figures that follow from it are rough."]}, "run_times": {"this_property": ["r²SCAN DFPT Γ-point phonons, permittivity and Born charges with their ground state (12 atoms, 4×4×4 k-mesh, further k-points of its own for the field's response): 19 s on 16 vCPUs (AMD EPYC).", "r²SCAN single point with Berry-phase polarisation, 5 runs (12 atoms, 4×4×4 k-mesh): 9 to 25 s each on 4 vCPUs, summing to 72 s.", "Together these used 9.9 vCPU-minutes."]}}